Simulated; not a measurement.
{"formula": "NaTlSr2Br6", "space_group": "R3", "property": "orbital make-up of the electronic states", "method": {"name": "r²SCAN+rVV10, with Löwdin's projections of the states", "program": "our DFT code", "known_error": "In our tests on 61 crystals, our DFT code and VASP agreed within 0.05 eV on a centre and 1 point on a share nine times in ten, but another choice of orbitals often changes a share by 10 to 60% of itself, and typically moves a centre by 0.1 eV, or by 0.3 for an early metal's d and 0.7 for a metal's p."}, "notes": ["Our DFT code projects the states on free atoms' orbitals, made orthogonal by Löwdin's method, and our own script averages over energy, so counts and shares are approximate.", "A shell's centre is the mean energy of the middle 80% of its filled states, over all its element's atoms, and its marks are the means around their 10% and 90% points. Its count includes its share of the bonds, so a formally empty shell has one too.", "Energies are from the valence-band top, and states are counted down to −17 eV. A shell may have gaps between its marks, so its centre is a mean and needn't be a level. Weight in a distant band can pull a mark far out, and the centre too.", "The shares of the highest filled and the lowest empty state are means over any states that are degenerate with them. Those within 0.3 eV can differ, since a flatter band nearby can outweigh that state.", "The rest of the states lies in shells that aren't named, such as most elements' outer s, or in no orbital, as between the atoms. Most metals' empty p shells aren't projected on, so their neighbours' counts and shares take in part of that weight.", "The empty d shell of Sr is projected on for the shares, and not for the counts.", "The d shell of Sr is wide enough to take in part of the neighbours' states, so its weight in the filled states can be too high.", "These states are calculated without spin–orbit coupling, which would split Br 4p and Tl 6p.", "The remaining notes are on the crystal's structure and ground state.", "Without spin–orbit coupling, the gap in r²SCAN+rVV10 of a halide of Tl or Pb is typically about 10% too narrow.", "With spin–orbit coupling a gap in r²SCAN+rVV10 is usually too narrow, so it needn't be nearer the real one than the gap without."], "values": {"filled_shells": {"Tl 6s": {"electrons_per_atom": 2.0, "centre_eV": -3.2, "lower_mark_eV": -4.2, "upper_mark_eV": -0.1}, "Tl 6p": {"electrons_per_atom": 0.8, "centre_eV": null, "lower_mark_eV": null, "upper_mark_eV": -1.2}, "Br 4p": {"electrons_per_atom": 5.7, "centre_eV": -1.51, "lower_mark_eV": -2.4, "upper_mark_eV": -0.8}}, "shares_within_0.3_eV_of_the_valence_band_top_percent": {"Br 4p": 70, "Tl 6s": 26, "Sr 4d": 2, "the rest": 1}, "shares_within_0.3_eV_of_the_conduction_band_bottom_percent": {"Tl 6p": 63, "Br 4p": 8, "Sr 4d": 6, "the rest": 23}, "shares_of_the_highest_filled_state_percent": {"Br 4p": 69, "Tl 6s": 27, "Sr 4d": 2, "the rest": 2}, "shares_of_the_lowest_empty_state_percent": {"Tl 6p": 64, "Br 4p": 7, "Sr 4d": 3, "the rest": 26}}, "structure": {"cell": {"a": 7.783, "c": 20.471}, "sites": [["Na", "3a", 0, 0, 0], ["Tl", "3a", 0, 0, 0.4863], ["Sr", "3a", 0, 0, 0.2001], ["Sr", "3a", 0, 0, 0.691], ["Br", "9b", 0.0164, 0.3529, 0.2681], ["Br", "9b", 0.0657, 0.7061, 0.7657]], "relaxed_in": "r²SCAN+rVV10", "starting_structure": "a calculated one from the Alexandria database"}, "ground_state": {"method": "r²SCAN+rVV10", "program": "our DFT code", "energy_above_hull_meV_per_atom": 68, "magnetic_order": "none"}, "notes_on_the_results": {"notes": ["Part of Tl 6p lies far down, among the s bands, which pull its lower mark down to −13.6 eV, and can pull its centre too, which comes out at −3.73 eV, so neither is given as a value."]}, "run_times": {"this_property": ["Our DFT code, r²SCAN+rVV10 single point with density of states, 2 runs (10 atoms, 4×4×4 k-mesh, 9×9×9 k-mesh for the density of states): 54 to 61 s each on 16 vCPUs (Intel Xeon).", "Of these, the runs added for the analysis of the shells (methods run: r²SCAN+rVV10) used 16 vCPU-minutes.", "Of these, the runs added for the analysis of the band edges (methods run: r²SCAN+rVV10) used 14 vCPU-minutes.", "A calculation may also rest on runs that weren't added for it."]}}